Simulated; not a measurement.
{"material": "amorphous SiO₂/largely crystalline HfO₂ with an oxide layer of 75% V and 25% W", "family": "dipole layers between amorphous silica and largely crystalline hafnia", "design": {"dopant": "W", "codopant": "V", "share": 75}, "added_cations_1e14_per_cm2": {"V": 5.44, "W": 1.81}, "method": "Learned potentials made this structure. NEP89 quenched the two films, and PET-MAD relaxed them, and then, with every mass set to 25 u, melted the middle of the stack at 5000 K, held it at 3200 K for 4.5 ps, cooled it to 1400 K in 9 ps and then to 100 K, and relaxed it. r²SCAN at 500 eV (PAW, Γ point, dipole correction) then relaxed it for up to 12 steps, towards 0.12 eV/Å. Atoms tagged 0 stayed where the potentials put them, and those tagged 2 moved as one body. The undoped stacks' and crystalline oxides' values were calculated beforehand in the DFT code, with the same PAW files. A threshold shift is the vacuum step of a blank, which is the same stack with a layer of HfO₂, less this stack's.", "check_against_measurements": "This method missed its check: for six elements, differences between mean shifts were 0.32 V off, where 0.25 was allowed and predicting no change gives 0.44. That supports a large change's direction, and not its size. The other quantities are unchecked. No measured shift was compared for V. No measured shift was compared for W.", "limits": "There is no silicon channel, gate metal or fixed charge, and the layer was put at the interface by hand. The potentials have no explicit long-range electrostatics. PET-MAD's energies favour large dipoles more than r²SCAN's do, so it probably exaggerates differences between layers. The slab's free faces can set its gap. The melt's height is fixed by an assumed volume for each oxide, which the added thickness mostly repeats.", "note": "This is one small glass. Its step scatters from glass to glass by 0.6 to 1.2 V, depending on the layer, so only the mean of many is a prediction. A state's shares are as the DFT code divides it among the atoms, and another division would give other shares.", "zero_of_the_shifts": "The blank only adds HfO₂ to HfO₂, which should shift nothing, yet its vacuum step lies 0.26 ± 0.05 V from that of the stack with no layer, for an unknown cause. So the zero of these shifts is unsure by about that much, and those from the blank were mostly more negative than the measured ones. This layer's mean shift is negative from the blank and positive from the stack with no layer, so the calculation doesn't show which way it moves a threshold.", "threshold_shift_of_all_cells_V": {"mean": -0.19, "standard_error": 0.072, "cells": 119, "mean_from_the_stack_with_no_layer": 0.081}, "r2SCAN": {"vacuum_step_hafnia_less_silica_eV": -0.607, "slab_gap_eV": 2.08, "highest_filled_state_shares": {"O": 0.95, "Si": 0.0, "Hf": 0.05, "W": 0.0, "V": 0.0}, "lowest_empty_state_shares": {"O": 0.29, "Si": 0.0, "Hf": 0.01, "W": 0.15, "V": 0.54}, "threshold_shift_V": -0.361, "largest_force_left_eV_per_angstrom": 0.104, "dopants": {"V": {"effective_coordination_number": 3.93, "oxygen_bond_angstrom": 1.72, "share_of_its_oxygens_on_Si": 0.25, "share_of_its_oxygens_on_Hf": 0.54}, "W": {"effective_coordination_number": 4.35, "oxygen_bond_angstrom": 1.828, "share_of_its_oxygens_on_Si": 0.0, "share_of_its_oxygens_on_Hf": 0.38}}, "Si_O_Si_bridges": 45, "oxygens_on_one_Si": 6, "O_O_bonds": 0}, "structure_from_the_learned_potentials": {"cell_angstrom": [10.5, 10.5, 30.0], "elements": "O O O Si O O Si O O Si Si Si O O Si Si O Si O Si O Si Si Si O O Si O Si O O O Si Si O O Si O O Si O O Si O O O O O O O O O O Si O Si Si O O Si O O O O O O O O Si O O O O Hf Hf O O O O O O O O Hf Hf O O Hf O O O Hf O O O O Hf Hf O O O O Hf O Hf O O O Hf O Hf Hf O O O O O Hf Hf Hf O O O Hf Hf O O Hf O Hf O O O Hf O Hf O O O O Hf O Hf O O W V O O W V O V O O V O V O O O O O O O O O O O O O O V", "tags": "01101111001111000100001000001101110101111011110100001100111001111000101021211221222121121211111111222211122221221211122112212211122222112112221111111111111111111111111111111", "positions_angstrom": [[9.99, 1.163, 5.262], [6.887, 1.353, 10.845], [4.219, 1.942, 10.156], [6.334, 0.602, 7.052], [10.14, 8.163, 9.215], [7.398, 5.509, 12.535], [7.852, 4.393, 13.603], [0.431, 9.262, 11.28], [8.33, 4.993, 7.755], [7.31, 4.896, 9.019], [0.018, 1.71, 9.146], [4.129, 8.585, 9.639], [8.312, 9.618, 10.514], [0.579, 2.671, 10.317], [10.016, 8.405, 7.643], [2.273, 7.023, 6.872], [2.165, 5.665, 5.974], [7.505, 6.698, 11.472], [5.89, 4.426, 8.339], [10.462, 2.546, 6.052], [2.137, 4.033, 8.044], [7.879, 7.685, 5.829], [4.158, 3.42, 10.853], [8.198, 4.75, 6.138], [9.816, 9.944, 7.142], [5.176, 10.099, 6.5], [4.969, 8.501, 6.722], [7.59, 0.715, 6.034], [7.058, 2.912, 11.296], [7.204, 6.237, 9.928], [8.616, 7.689, 7.267], [7.85, 0.321, 19.196], [1.301, 3.697, 11.331], [9.571, 8.612, 10.659], [2.608, 6.528, 8.398], [7.753, 3.742, 10.078], [9.007, 10.452, 5.817], [2.826, 3.326, 11.775], [3.886, 4.661, 9.864], [7.746, 0.448, 9.797], [2.546, 0.229, 11.321], [3.49, 7.952, 6.278], [4.779, 7.411, 12.234], [8.982, 7.375, 11.514], [8.993, 1.382, 9.461], [5.585, 3.56, 11.584], [8.546, 9.016, 5.066], [0.558, 3.696, 12.768], [6.987, 0.029, 8.417], [0.841, 7.789, 6.922], [8.214, 6.169, 5.295], [1.482, 3.083, 5.691], [4.102, 7.422, 10.763], [4.11, 0.622, 11.081], [6.249, 7.796, 5.984], [5.566, 3.624, 6.94], [2.486, 5.128, 9.202], [6.348, 7.709, 11.978], [0.913, 0.375, 9.216], [2.477, 4.132, 6.459], [10.492, 2.224, 7.634], [7.917, 3.045, 12.672], [4.839, 9.894, 10.322], [2.562, 8.979, 9.408], [4.229, 8.602, 13.207], [5.664, 2.043, 7.252], [4.088, 3.887, 6.312], [4.992, 8.235, 8.311], [1.582, 9.916, 10.314], [6.736, 4.058, 5.891], [1.399, 5.076, 10.424], [9.41, 3.754, 5.708], [3.54, 0.465, 22.921], [8.988, 0.326, 20.832], [2.128, 5.722, 23.406], [1.679, 3.71, 19.331], [2.974, 10.443, 19.032], [8.748, 2.223, 24.885], [8.75, 9.219, 24.886], [2.333, 5.742, 21.321], [1.012, 0.472, 23.12], [6.264, 3.973, 23.121], [0.69, 9.223, 24.932], [6.172, 5.809, 19.473], [10.044, 0.471, 24.513], [9.836, 3.088, 19.156], [2.178, 10.243, 14.191], [2.128, 9.222, 23.406], [7.117, 3.968, 19.588], [8.749, 5.723, 24.888], [2.362, 9.324, 21.286], [8.751, 3.995, 20.785], [7.744, 2.123, 21.18], [8.22, 8.787, 16.877], [7.722, 5.758, 21.302], [6.913, 4.147, 14.888], [3.665, 7.357, 20.833], [6.496, 2.019, 19.353], [8.792, 7.466, 22.928], [3.498, 9.22, 24.879], [8.792, 0.467, 22.929], [0.69, 2.223, 24.933], [1.171, 9.223, 19.59], [4.915, 5.694, 21.053], [3.371, 6.561, 17.73], [6.264, 0.474, 23.12], [3.539, 3.969, 22.922], [1.011, 3.972, 23.118], [4.792, 7.472, 24.507], [4.603, 0.793, 12.643], [7.38, 9.223, 23.413], [2.126, 2.223, 23.405], [7.685, 9.195, 21.243], [5.938, 2.222, 24.934], [0.356, 0.699, 19.72], [9.646, 6.379, 16.874], [1.631, 5.763, 17.502], [4.791, 0.471, 24.506], [10.044, 3.971, 24.512], [0.016, 4.773, 18.001], [10.26, 2.494, 21.465], [1.013, 7.471, 23.119], [6.265, 7.473, 23.122], [3.397, 4.13, 20.556], [4.792, 3.972, 24.506], [5.938, 5.722, 24.934], [6.406, 2.618, 17.375], [6.293, 9.199, 19.582], [5.756, 0.501, 20.44], [7.378, 2.223, 23.412], [3.497, 2.22, 24.876], [3.499, 5.723, 24.877], [0.692, 5.721, 24.932], [10.044, 7.471, 24.512], [9.803, 5.573, 19.816], [8.983, 7.4, 20.682], [3.541, 7.468, 22.921], [4.622, 2.532, 20.09], [4.099, 5.043, 18.823], [8.789, 3.97, 22.929], [7.379, 5.723, 23.414], [5.938, 9.224, 24.934], [3.839, 0.477, 20.852], [10.19, 9.106, 21.034], [0.647, 9.652, 17.513], [9.788, 8.151, 17.019], [0.735, 2.361, 20.105], [4.964, 7.492, 18.998], [6.43, 5.4, 17.417], [1.082, 10.353, 15.739], [3.409, 5.522, 14.39], [4.368, 6.026, 12.947], [3.91, 10.189, 13.849], [9.259, 5.012, 14.173], [3.344, 8.679, 17.005], [0.436, 4.59, 14.308], [4.835, 9.004, 21.002], [3.764, 10.21, 17.408], [2.342, 2.141, 21.202], [3.535, 3.963, 14.598], [0.599, 3.872, 15.758], [3.953, 6.315, 15.792], [2.499, 0.752, 16.595], [8.733, 4.012, 17.049], [10.05, 8.027, 18.898], [1.616, 5.87, 14.193], [4.603, 10.419, 15.28], [7.449, 7.454, 19.397], [10.428, 1.044, 15.422], [2.361, 7.625, 19.274], [0.164, 8.692, 15.392], [5.372, 10.309, 17.961], [7.11, 4.032, 16.689]]}, "structure_after_r2SCAN": {"cell_angstrom": [10.5, 10.5, 30.0], "elements": "O O O Si O O Si O O Si Si Si O O Si Si O Si O Si O Si Si Si O O Si O Si O O O Si Si O O Si O O Si O O Si O O O O O O O O O O Si O Si Si O O Si O O O O O O O O Si O O O O Hf Hf O O O O O O O O Hf Hf O O Hf O O O Hf O O O O Hf Hf O O O O Hf O Hf O O O Hf O Hf Hf O O O O O Hf Hf Hf O O O Hf Hf O O Hf O Hf O O O Hf O Hf O O O O Hf O Hf O O W V O O W V O V O O V O V O O O O O O O O O O O O O O V", "tags": "01101111001111000100001000001101110101111011110100001100111001111000101021211221222121121211111111222211122221221211122112212211122222112112221111111111111111111111111111111", "positions_angstrom": [[9.99, 1.163, 5.262], [6.907, 1.362, 10.833], [4.244, 2.0, 10.068], [6.334, 0.602, 7.052], [10.159, 8.167, 9.209], [7.427, 5.527, 12.441], [7.888, 4.452, 13.536], [0.46, 9.293, 11.262], [8.33, 4.993, 7.755], [7.31, 4.896, 9.019], [0.035, 1.696, 9.135], [4.138, 8.61, 9.626], [8.332, 9.62, 10.499], [0.624, 2.632, 10.309], [10.016, 8.405, 7.643], [2.273, 7.023, 6.872], [2.165, 5.665, 5.974], [7.542, 6.737, 11.417], [5.89, 4.426, 8.339], [10.462, 2.546, 6.052], [2.137, 4.033, 8.044], [7.879, 7.685, 5.829], [4.188, 3.452, 10.822], [8.198, 4.75, 6.138], [9.816, 9.944, 7.142], [5.176, 10.099, 6.5], [4.969, 8.501, 6.722], [7.59, 0.715, 6.034], [7.081, 2.92, 11.288], [7.223, 6.263, 9.885], [8.616, 7.689, 7.267], [7.842, 0.644, 19.017], [1.336, 3.66, 11.322], [9.604, 8.632, 10.653], [2.608, 6.528, 8.398], [7.773, 3.747, 10.066], [9.007, 10.452, 5.817], [2.87, 3.323, 11.758], [3.894, 4.705, 9.859], [7.761, 0.45, 9.788], [2.576, 0.284, 11.236], [3.49, 7.952, 6.278], [4.841, 7.457, 12.213], [9.029, 7.383, 11.49], [9.01, 1.381, 9.46], [5.609, 3.57, 11.557], [8.546, 9.016, 5.066], [0.6, 3.63, 12.761], [6.987, 0.029, 8.417], [0.841, 7.789, 6.922], [8.214, 6.169, 5.295], [1.482, 3.083, 5.691], [4.128, 7.468, 10.762], [4.134, 0.678, 10.988], [6.249, 7.796, 5.984], [5.566, 3.624, 6.94], [2.481, 5.131, 9.201], [6.405, 7.762, 11.932], [0.921, 0.357, 9.164], [2.477, 4.132, 6.459], [10.492, 2.224, 7.634], [7.946, 3.069, 12.657], [4.854, 9.938, 10.251], [2.57, 8.974, 9.389], [4.305, 8.644, 13.195], [5.664, 2.043, 7.252], [4.088, 3.887, 6.312], [4.992, 8.235, 8.311], [1.602, 9.931, 10.279], [6.736, 4.058, 5.891], [1.4, 5.05, 10.427], [9.41, 3.754, 5.708], [3.512, 0.766, 22.718], [8.989, 0.64, 20.639], [2.099, 6.023, 23.203], [1.641, 3.999, 19.14], [2.985, 10.708, 18.809], [8.72, 2.524, 24.682], [8.722, 9.52, 24.684], [2.304, 6.04, 21.114], [0.984, 0.774, 22.917], [6.235, 4.275, 22.918], [0.662, 9.524, 24.729], [6.162, 6.105, 19.299], [10.016, 0.773, 24.31], [9.803, 3.373, 18.997], [2.27, 10.39, 14.018], [2.1, 9.523, 23.203], [7.115, 4.276, 19.398], [8.721, 6.025, 24.685], [2.328, 9.638, 21.072], [8.739, 4.299, 20.598], [7.703, 2.431, 20.994], [8.243, 9.043, 16.598], [7.701, 6.067, 21.097], [6.898, 4.308, 14.79], [3.638, 7.649, 20.638], [6.484, 2.317, 19.209], [8.763, 7.768, 22.725], [3.47, 9.521, 24.676], [8.764, 0.768, 22.726], [0.661, 2.524, 24.73], [1.152, 9.51, 19.373], [4.894, 5.989, 20.87], [3.354, 6.831, 17.546], [6.236, 0.776, 22.917], [3.51, 4.27, 22.72], [0.982, 4.273, 22.915], [4.763, 7.773, 24.304], [4.656, 0.862, 12.534], [7.352, 9.524, 23.21], [2.098, 2.524, 23.202], [7.665, 9.496, 21.039], [5.909, 2.523, 24.731], [0.35, 0.996, 19.484], [9.646, 6.631, 16.663], [1.614, 6.053, 17.298], [4.763, 0.772, 24.303], [10.016, 4.272, 24.309], [0.017, 5.041, 17.843], [10.215, 2.718, 21.28], [0.985, 7.772, 22.916], [6.236, 7.775, 22.919], [3.375, 4.427, 20.368], [4.763, 4.273, 24.304], [5.91, 6.023, 24.732], [6.362, 2.882, 17.237], [6.259, 9.48, 19.405], [5.71, 0.774, 20.215], [7.35, 2.524, 23.209], [3.468, 2.521, 24.673], [3.47, 6.024, 24.674], [0.663, 6.022, 24.729], [10.015, 7.772, 24.309], [9.788, 5.874, 19.626], [8.955, 7.712, 20.479], [3.512, 7.769, 22.718], [4.604, 2.826, 19.961], [4.073, 5.328, 18.648], [8.76, 4.272, 22.726], [7.351, 6.024, 23.211], [5.91, 9.525, 24.731], [3.802, 0.766, 20.659], [10.17, 9.411, 20.817], [0.627, 9.947, 17.3], [9.802, 8.398, 16.794], [0.716, 2.638, 19.922], [4.937, 7.776, 18.819], [6.402, 5.689, 17.241], [1.118, 10.58, 15.543], [3.464, 5.581, 14.305], [4.457, 6.041, 12.878], [3.982, 10.272, 13.748], [9.309, 5.053, 14.078], [3.298, 8.919, 16.789], [0.482, 4.621, 14.235], [4.806, 9.294, 20.825], [3.774, 10.445, 17.195], [2.293, 2.433, 20.995], [3.64, 4.039, 14.602], [0.655, 3.993, 15.724], [3.978, 6.49, 15.636], [2.523, 1.015, 16.368], [8.72, 4.281, 16.912], [10.031, 8.314, 18.676], [1.669, 5.872, 14.027], [4.648, 10.613, 15.178], [7.43, 7.751, 19.188], [10.482, 1.258, 15.119], [2.335, 7.913, 19.076], [0.237, 8.904, 15.184], [5.376, 10.519, 17.732], [7.09, 4.292, 16.58]]}, "run_times": ["melt and quench of 2 cells with the learned potential PET-MAD, 64 runs (173 atoms): 3,516 to 6,441 s each on 4 vCPUs (AMD EPYC).", "r²SCAN relaxation, 128 runs (173 atoms): 107 to 1,546 s each on 16 vCPUs (AMD EPYC, Intel Xeon).", "HSE06 single point, 4 runs (173 atoms): 647 to 3,188 s each on 16 vCPUs (AMD EPYC, Intel Xeon)."]}